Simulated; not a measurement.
{"property": "XPS core-level shifts at a defect", "host": "β-Ga₂O₃", "formula": "Ga2O3", "space_group": "C2/m", "defect": "Ca on a site of Ga next to F on a site of O", "symbol": "Ca_Ga–F_O(0)", "charge": 0, "series": ["Core-level shifts of F in β-Ga₂O₃", "Core-level shifts of Ca in β-Ga₂O₃", "Core-level shifts of the host's atoms around a guest on a site of Ga next to F on a site of O in β-Ga₂O₃"], "method": "Every value is calculated by DFT, and not measured, in the plane-wave PAW program VASP 6.6.1. The cell has 170 sites, on a lattice from r²SCAN in our DFT code, with one mean-value k-point, a cutoff of 410 eV, a finer grid for the density than usual and the PAW files Ca_sv, F, Ga_d_GW and O. The start is the lowest state of this charge in an earlier search of many sites, shapes and spins, in r²SCAN and HSE06. Its relaxation is in the meta-GGA r²SCAN, as a closed shell. That state's bonds, charges and core levels are used to choose at most three atoms, within 5.5 Å of the defect. On that structure, r²SCAN, the screened hybrid HSE06 and the GGA PBEsol give each one's binding energy as the difference of two total energies (ΔSCF), without and with a whole core hole. Its electron leaves the cell, the valence electrons relax, and the atoms and the other core electrons are held. The hole has no spin, and there is no spin–orbit coupling. Such an energy holds a constant of the PAW file, so only its shift is given, from a reference in the same supercell. Our own code aligns each cell with the perfect one by its far atoms' core levels, and takes out the potential of a charged defect's images, as Kumagai and Oba's point charges (Phys. Rev. B 89, 195205) in the crystal's calculated static permittivity. Bader charges are from critic2, with the smooth valence density summed in the whole density's basins, so they can differ from all-electron ones. The warm-ups start from neutral atoms' density, which in a charged cell draws a harmless warning from VASP's mixer (BRMIX).", "definitions": "A positive shift is to a higher binding energy. It's that between two peaks of one sample, with one Fermi level, in the limit of few defects. A defect that moves the Fermi level also moves all the peaks together, which isn't counted. A charged defect's own potential is counted, with no screening by free carriers or by a nearby defect of the other sign. The initial-state part is from the Kohn–Sham core level in the ground state, and the screening part is the rest, which is negative where the electrons screen the hole better than at the reference. The final state is the one that an SCF with a closed shell reached, and there are no satellites, widths or intensities. Few atoms lie beside a dilute defect, so a shift doesn't show that its peak could be seen. A small v is a vacancy.", "lab_check": "This method missed its lab check, whose mark was a mean miss of 25%. On 36 shifts of a host's atom with one or two known bonds changed, r²SCAN's mean miss was 0.63 eV, or 56% of the measured shifts' mean size (59% in HSE06 and 52% in PBEsol). Of the 34 that were measured at 0.3 eV or more, it gave 33 the right sign and 1 almost no shift, but it gave the smaller shift of Si–H in silicon the wrong sign. All are lines of O, C, Si, Ge or As, so no metal's line was checked, and none was measured at a lone defect in a bulk crystal. They are of the same bond at a surface, at an interface or in a film, where its strain, screening and charge differ. Our shift was too large in 13 of the 14 where our defect was charged (mostly O–H), and too small in 15 of the 22 where it was neutral. On 6 shifts between two forms of a guest, mostly in heavily doped or implanted samples, r²SCAN's mean miss was 2.55 eV (89%), with every sign right. Most of that miss is from two shifts in SiO₂ between forms of opposite charge, which it made about 2.5 times too large.", "known_error": "In our tests in r²SCAN, a cell about twice as large moved 35 shifts at 16 charged defects by a mean 0.02 eV (1.5% of their mean size) and at most 0.08, and 12 shifts at 6 neutral ones by a mean 0.04 eV (6%) and at most 0.15, at a deep defect in silicon. A cutoff of 600 eV with harder PAW files for the light elements moved 20 shifts by a mean 0.01 eV (0.7%). Like atoms' core levels in the perfect cells differ by up to 0.04 eV, and mostly by under 0.01, so a shift of under 0.1 eV means little. Searching 61 defects again, with three times the random moves, found a lower state at 7 of their 183 stable charges (4%).", "lines": [{"line": "F 1s", "atom": "F1", "which": "the defect's own F", "neighbours_in_r²SCAN": "2 Ga at 1.91 to 2.15 Å and 1 Ca at 2.25 Å", "Bader_charge_in_r²SCAN_e": -0.8, "against": "the line of F_O(+1) in the same crystal", "shift_eV": {"r²SCAN": -0.34, "HSE06": -0.34, "PBEsol": -0.32}, "agreement_between_methods": "The three methods agree on the sign. They span 0.02 eV, or 6% of their mean size.", "parts_in_r²SCAN_eV": {"initial_state": -0.56, "screening": 0.22}, "alignment_and_images_included_in_r²SCAN_eV": -0.28, "reference_sites_in_r²SCAN": [{"neighbours": "3 Ga at 1.93 to 2.18 Å", "Bader_charge_e": -0.79}]}, {"line": "Ca 2p", "atom": "Ca2", "which": "the defect's own Ca", "neighbours_in_r²SCAN": "5 O at 2.15 to 2.31 Å and 1 F at 2.25 Å", "Bader_charge_in_r²SCAN_e": 1.57, "against": "the line of Ca_Ga(-1) in the same crystal", "shift_eV": {"r²SCAN": 0.86, "HSE06": 0.88, "PBEsol": 0.82}, "agreement_between_methods": "The three methods agree on the sign. They span 0.06 eV, or 7% of their mean size.", "parts_in_r²SCAN_eV": {"initial_state": 0.81, "screening": 0.05}, "alignment_and_images_included_in_r²SCAN_eV": 0.3, "reference_sites_in_r²SCAN": [{"neighbours": "6 O at 2.16 to 2.32 Å", "Bader_charge_e": 1.55}]}, {"line": "O 1s", "atom": "O4", "which": "the O whose bonds the defect changes most, or one of several such, which is on or near a site of its own, 2.1 Å from the nearest part of the defect", "neighbours_in_r²SCAN": "2 Ga at 1.79 to 1.80 Å and 1 Ca at 2.15 Å", "Bader_charge_in_r²SCAN_e": -1.33, "against": "the line of O on the same kind of site in the perfect crystal", "shift_eV": {"r²SCAN": -0.73, "HSE06": -0.75, "PBEsol": -0.69}, "shift_from_the_mean_line_of_all_its_sites_eV": {"r²SCAN": -0.61, "HSE06": -0.62, "PBEsol": -0.58}, "agreement_between_methods": "The three methods agree on the sign. They span 0.06 eV, or 8% of their mean size.", "parts_in_r²SCAN_eV": {"initial_state": -0.87, "screening": 0.14}, "alignment_and_images_included_in_r²SCAN_eV": 0.01, "reference_sites_in_r²SCAN": [{"share": 0.33, "neighbours": "4 Ga at 1.87 to 2.08 Å", "Bader_charge_e": -1.31, "shift_from_the_mean_eV": 0.1}, {"is_this_atom's": true, "share": 0.33, "neighbours": "3 Ga at 1.84 to 1.94 Å", "Bader_charge_e": -1.3, "shift_from_the_mean_eV": 0.12}, {"share": 0.33, "neighbours": "3 Ga at 1.84 to 1.94 Å", "Bader_charge_e": -1.3, "shift_from_the_mean_eV": -0.22}]}], "structure_in_r²SCAN": {"shape": "One F lies 0.36 Å from a 3-fold site of O, with 2 Ga at 1.91 to 2.15 Å and 1 Ca at 2.25 Å. One Ca lies on a 6-fold site of Ga, with 5 O at 2.15 to 2.31 Å and 1 F at 2.25 Å. Those two atoms are 2.25 Å apart. The site of O that holds F is of kind 3 of 3, which has 3 Ga at 1.84 to 1.94 Å in the perfect crystal. The site of Ga that holds Ca is of kind 2 of 2, which has 6 O at 1.94 to 2.07 Å in the perfect crystal.", "largest_force_eV_per_Å": 0.03, "triplet_above_the_closed_shell_at_this_structure_and_k_point_eV": 3.61, "nearest_and_most_shifted_atoms": {"columns": "atom, x, y and z (Å from the defect's middle), Bader charge (e), and initial-state shift (eV; Ca 2p, F 1s, Ga 2p and O 1s) from its own site in the perfect crystal, or for one of the defect's own atoms from its reference", "rows": ["F1 0.228 -0.895 -0.643 -0.80 -0.56", "Ca2 -0.228 0.896 0.643 +1.57 +0.81", "Ga3 -0.408 -0.662 -2.431 +1.93 +0.70", "O4 -2.353 0.880 0.346 -1.33 -0.87", "Ga5 -0.257 -2.301 0.904 +2.00 +0.37", "O6 0.298 2.667 -0.532 -1.32 -0.79", "O7 1.847 0.858 1.531 -1.33 -0.52", "O8 -0.347 2.561 2.207 -1.32 -0.51", "O9 -0.351 -0.819 2.186 -1.32 -0.24", "O10 -1.350 -2.197 -2.478 -1.28 +0.28", "O11 0.123 -3.701 -0.369 -1.29 +0.11", "O12 1.678 -2.185 1.414 -1.31 +0.05", "O13 2.553 -2.161 -1.642 -1.30 +0.02", "O14 -2.112 -2.141 0.386 -1.30 +0.17", "O15 -1.307 0.906 -2.358 -1.29 +0.50", "O16 1.038 -0.639 -3.526 -1.30 +0.26"]}, "references": {"Ca_Ga(-1)": "One Ca lies on a 6-fold site of Ga, with 6 O at 2.16 to 2.32 Å. The site of Ga that holds Ca is of kind 2 of 2, which has 6 O at 1.94 to 2.07 Å in the perfect crystal.", "F_O(+1)": "One F lies on a 3-fold site of O, with 3 Ga at 1.93 to 2.18 Å. The site of O that holds F is of kind 3 of 3, which has 3 Ga at 1.84 to 1.94 Å in the perfect crystal."}, "primitive_cell_Å": ["0.0000 3.0398 0.0000", "-1.3888 0.0000 5.6410", "6.1283 -1.5199 0.0022"], "supercell_matrix": [[-2, -2, -1], [-4, 1, 0], [1, -1, -2]], "nearest_image_Å": 12.6}, "run_times": ["r²SCAN relaxation in VASP, with core levels and a triplet's single point, 3 runs (170 atoms): 1,823 to 2,406 s each on 16 vCPUs (AMD EPYC, Intel Xeon).", "r²SCAN relaxation of the perfect cell in VASP, with core levels (170 atoms): 1,010 s on 16 vCPUs (AMD EPYC).", "r²SCAN single point in VASP, and its Bader charges in critic2, 4 runs (170 atoms): 459 to 747 s each on 16 vCPUs (AMD EPYC, Intel Xeon).", "r²SCAN single points without a core hole and with each, in VASP, from a semilocal warm-up, 4 runs (170 atoms): 704 to 3,284 s each on 16 vCPUs (AMD EPYC).", "HSE06 single point without a core hole, in VASP, from a semilocal warm-up, 4 runs (170 atoms): 2,408 to 2,923 s each on 16 vCPUs (AMD EPYC, Intel Xeon).", "HSE06 single point with a core hole, in VASP, from a semilocal warm-up, 8 runs (170 atoms): 1,899 to 3,649 s each on 16 vCPUs (AMD EPYC, Intel Xeon).", "PBEsol single points without a core hole and with each, in VASP, from a semilocal warm-up, 4 runs (170 atoms): 577 to 1,543 s each on 16 vCPUs (AMD EPYC, Intel Xeon).", "PBEsol single point without a core hole, in VASP, from a semilocal warm-up (170 atoms): 371 s on 16 vCPUs (AMD EPYC)."]}